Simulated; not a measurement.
{"formula": "Cd3ZnTe4", "space_group": "P-43m", "property": "point defect", "of": {"defect": "Li on Cd's site"}, "method": {"name": "r²SCAN+rVV10 supercell at one k-point, searched from several starting structures in PBEsol, corrected for its size, and set against HSE06's band edges, with the energies of the states that are stable or nearly so from a larger supercell of 96 atoms", "program": "VASP 6.6.1, with our DFT code for the band edges and the permittivity, and pydefect 0.10.1 for the correction", "known_error": "Twenty-four acceptors' levels were 0.26 eV from measured ones on average, and mostly too deep; formation energies were 0.5 eV off for Schottky and Frenkel pairs, nearly all in halides, and a like calculation of neutral oxygen vacancies was 0.8 eV off; those tests had no larger supercell, with which 21 acceptors' error fell from 0.22 to 0.16 eV."}, "notes": ["Charges from +1 to −1 were calculated, in a supercell of 48 atoms whose images lie 11.1 Å apart. There, at one mean-value k-point, away from Γ, VASP relaxed twelve defect structures with PBEsol, and then, with r²SCAN+rVV10, the best at each charge that the defect held. A relaxation stops, often at its first step in the second functional, once it is predicted to gain under 4 meV more in the first or 8 meV in the second, and that gain is counted. One that runs out of steps may have up to 50 meV left. The size correction (after Kumagai and Oba) uses a static permittivity of 10.5.", "Only the nearest neighbours are listed, so longer bonds may be left out.", "The remaining notes are on the crystal's structure and ground state.", "The gap in r²SCAN+rVV10 is typically 20 to 30% too narrow, by our tests.", "With spin–orbit coupling a gap in r²SCAN+rVV10 is usually too narrow, so it needn't be nearer the real one than the gap without."], "structure": {"cell": {"a": 6.406}, "sites": [["Cd", "3c", 0, 0.5, 0.5], ["Zn", "1a", 0, 0, 0], ["Te", "4e", 0.2393, 0.2393, 0.2393]], "relaxed_in": "r²SCAN+rVV10", "starting_structure": "an ordered model of a disordered alloy, made by putting other elements into a structure from the Materials Project or the Crystallography Open Database and relaxing it with the learned potential PET-OMat"}, "values": {"host_band_gap_eV": 1.71, "stable_charges": [0, -1], "transition_levels": [{"charges": "0/-1", "above_valence_band_eV": 0.08, "below_conduction_band_eV": 1.63, "kind": "shallow acceptor"}], "formation_energy_with_fermi_level_at_valence_band_top_eV": {"+1": 1.28, "0": 0.89, "-1": 0.96}, "formation_energy_with_fermi_level_in_mid_gap_eV": 0.11, "growth_for_these_energies": {"favours_the_defect": "most", "chemical_potentials_from_elements_at_0_K_eV": {"Li": -1.77, "Cd": -1.03}, "in_equilibrium_with": ["the phases into which the crystal would decompose, in its place", "elemental Te", "solid CdTe from the Materials Project", "solid Li₂Te from the Materials Project"]}}, "ground_state": {"method": "r²SCAN+rVV10", "program": "our DFT code", "energy_above_hull_meV_per_atom": 8, "magnetic_order": "none"}, "notes_on_the_results": {"notes": ["Aligned by the mean electrostatic potential, HSE06's valence-band top lies 0.23 eV below r²SCAN+rVV10's, and its conduction-band bottom 0.20 eV above r²SCAN+rVV10's, whose gap is 1.28 eV with the supercell's settings. These values leave out spin–orbit coupling, which narrows the ground state's gap by 0.26 eV. Unless it is said below, a deep level stays put while those edges move, so its depth changes by that edge's shift.", "With r²SCAN+rVV10, VASP also relaxed the states that are stable or nearly so in a larger supercell, of 96 atoms whose images lie 15.7 Å apart, and corrected them likewise. That changed their energies by −0.01 eV at −1. The results include those changes, while the structures and any other state's energy are the first cell's. Counting from the valence-band top, the first cell alone gave (0/−1) shallow, about 0.079 eV from the valence-band top by a hydrogen-like model.", "The level (0/−1) is shallow: no deeper state of its hole was found by a search that began in PBEsol, and a hydrogen-like model with a calculated band mass of 0.64 free-electron masses binds it by roughly 0.079 eV. No positive state was found to be stable in the gap (though the crossing (+1/−1) lies only 0.16 eV inside the valence band).", "At a charge of −1, it has 4 Te at 2.73 Å, where Cd had 4 Te at 2.82 Å.", "At a charge of +1 it or the atoms near it can rearrange, but the best such structure that was found misses being stable by 0.40 eV where it comes nearest: it has 4 Te at 2.59 to 2.75 Å, where Cd had 4 Te at 2.82 Å, and lies 0.6 Å off the site, and 2 Te atoms have moved 1.0 Å off their sites, and two Te have formed a bond of 2.82 Å.", "These energies put the crystal 8 meV per atom above its competing phases of other formulas, which is within the functional's error, so it is taken as level with them, which narrows the chemical potentials' range or fixes them.", "With the Fermi level less than 0.75 eV below the conduction-band bottom its energy is below zero, so it would form until it had pushed the Fermi level back."]}, "run_times": {"this_property": ["Our DFT code, r²SCAN single point, 2 runs (8 atoms): 6 s (32 k-points) and 8 s (128 k-points) on 4 vCPUs (AMD EPYC).", "Our DFT code, r²SCAN single point with band energies, 3 runs (8 atoms): from 8 s (32 k-points, bands at 19 k-points) to 10 s (5×5×5 k-mesh, bands at 4 k-points) on 4 vCPUs (AMD EPYC), summing to 26 s.", "Our DFT code, HSE06 single point with band energies (8 atoms, 54 k-points, bands at 1 k-point): 37 s on 16 vCPUs (AMD EPYC).", "Our DFT code, r²SCAN DFPT Γ-point phonons, permittivity and Born charges with their ground state (8 atoms, 5×5×5 k-mesh, 7×7×7 k-mesh for the density and further k-points of its own for the field's response): 77 s on 16 vCPUs (AMD EPYC).", "pydefect, finite-size charge corrections, 14 runs: 2 to 3 s each on 4 vCPUs, summing to 31 s.", "Its runs, timed or not, include those on the perfect crystal, and any on an element, but not those behind its hull of competing phases."]}}